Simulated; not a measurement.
{"formula": "Cu3Co9O16", "space_group": "R3m", "property": "relaxed structure and formation energy", "method": {"name": "r²SCAN+U (U = 2.3 eV on Co)", "program": "dft", "known_error": "On oxides and halides with a U in our tests, it missed measured formation enthalpies by 0.03 eV per atom and volumes by 1% on average. Its competing phases and elements may have used any of our builds. Put on one zero, their energies agreed within 0.13 meV per atom in nine of ten, but about one magnetic run in fifty ended in another state."}, "notes": ["A learned potential took the relaxation's first steps, and DFT finished it. No distortion of lower symmetry was looked for, except any that an order of spins or orbitals brings, so the crystal may be unstable against one.", "The hull is built from a list of measured and predicted phases of these elements, in the same method. Most of those were relaxed by a learned potential and then loosely by DFT, which in a few left the potential's cell as it was.", "The energies of the metals with a U, and of O₂, F₂ and Cl₂, each have a shift that is fitted to measured formation enthalpies.", "A label such as Cu1 counts that element's sites, in the structure's order.", "The formation energy is relative to fcc Cu, Co's fitted energy and O₂'s fitted energy.", "r²SCAN binds monovalent Cu in oxides too weakly against divalent Cu and the metal, by about 0.1 eV for each Cu atom in our test against measurement. So it makes Cu₂O unstable against CuO and Cu, though the real one is stable.", "r²SCAN+U can choose the wrong magnetic order, or give one to a crystal that really has none."], "caution": "Some of these results are doubtful; see the notes after them.", "values": {"formation_energy_eV_per_atom": -1.148, "energy_above_hull_meV_per_atom": 22, "band_gap_eV": 0.0, "states_at_fermi_level_per_eV_per_atom": 0.16, "unenhanced_sommerfeld_coefficient_mJ_per_K2_per_mol_of_atoms": 0.38, "density_g_per_cm3": 6.13, "volume_Å3_per_atom": 9.46, "magnetic_order": "ferrimagnetic", "kind_of_order_is_decided_in_this_method": true, "net_moment_μB_per_formula_unit": 6.0, "dimensions_of_bonding": 3, "is_polar": true, "nearest_neighbours_Å": {"Cu–O": 1.88, "Co–O": 1.9}, "neighbours": {"Cu1 and Cu2": "4 O at 1.88 to 1.99 Å [CuO₄ tetrahedron]", "Cu3": "6 O (3 at 1.97 and 3 at 1.98 Å) [CuO₆ octahedron, angles 82 to 98°]", "Co1 and Co2": "4 O at 1.93 to 1.95 Å [CoO₄ tetrahedron]", "Co3, Co4 and Co5": "6 O at 1.90 to 1.93 Å [CoO₆ octahedron, angles 83 to 97°]", "O1, O4, O5 and O6": "1 Cu at 1.88 to 1.99 Å and 3 Co at 1.90 to 1.94 Å", "O2, O3 and O8": "4 Co at 1.90 to 1.95 Å", "O7": "2 Co at 1.92 Å and 2 Cu at 1.93 and 1.97 Å"}, "shortest_distances_of_other_pairs_Å": {"Co–Co": 2.83, "Cu–Co": 2.88, "Cu–Cu": 3.36}, "lowest_mixture_of_other_formulas": [{"formula": "Co3O4", "space_group": "Fd-3m", "share_of_atoms": 0.75, "formation_energy_eV_per_atom": -1.309, "structure_is_from": "the Materials Project"}, {"formula": "Cu3O4", "space_group": "P2_1/c", "share_of_atoms": 0.25, "formation_energy_eV_per_atom": -0.753, "structure_is_by_analogy": true}], "energy_above_that_mixture_meV_per_atom": 22}, "structure": {"cell": {"a": 5.718, "c": 28.05}, "sites": [["Cu", "3a", 0, 0, 0], ["Cu", "3a", 0, 0, 0.125], ["Cu", "3a", 0, 0, 0.3117], ["Co", "3a", 0, 0, 0.4991], ["Co", "3a", 0, 0, 0.6245], ["Co", "3a", 0, 0, 0.8114], ["Co", "9b", 0.1659, 0.8341, 0.8939], ["Co", "9b", 0.1669, 0.8331, 0.396], ["O", "3a", 0, 0, 0.1921], ["O", "3a", 0, 0, 0.4302], ["O", "3a", 0, 0, 0.6942], ["O", "3a", 0, 0, 0.9292], ["O", "9b", 0.1476, 0.8524, 0.7683], ["O", "9b", 0.1512, 0.8488, 0.2654], ["O", "9b", 0.1822, 0.8178, 0.0239], ["O", "9b", 0.1854, 0.8146, 0.5218]], "relaxed_in": "r²SCAN+U (U = 2.3 eV on Co)", "before_relaxation": {"source": "a calculated one from the Alexandria database", "space_group": "R3m", "cell": {"a": 5.747, "c": 28.45}, "sites": [["Cu", "3a", 0, 0, 0], ["Cu", "3a", 0, 0, 0.1247], ["Cu", "3a", 0, 0, 0.3125], ["Co", "3a", 0, 0, 0.4995], ["Co", "3a", 0, 0, 0.625], ["Co", "3a", 0, 0, 0.8121], ["Co", "9b", 0.1661, 0.8339, 0.8948], ["Co", "9b", 0.167, 0.833, 0.3963], ["O", "3a", 0, 0, 0.1938], ["O", "3a", 0, 0, 0.4308], ["O", "3a", 0, 0, 0.6943], ["O", "3a", 0, 0, 0.9298], ["O", "9b", 0.1474, 0.8526, 0.7683], ["O", "9b", 0.152, 0.848, 0.2664], ["O", "9b", 0.1822, 0.8178, 0.0246], ["O", "9b", 0.1852, 0.8148, 0.5225]]}}, "notes_on_the_results": {"notes": ["The states at the Fermi level are averaged over about 0.1 eV. Its bands overlap so little that this average may be what gives it most of them, so they and the Sommerfeld coefficient are only rough.", "Through its 4 O, Cu1 shares corners with 3 Cu (Cu–O–Cu 119°) and 9 Co. Through its 4 O, Cu2 shares corners with 12 Co. Through its 6 O, Cu3 shares edges with 6 Co, and corners with 3 Cu (Cu–O–Cu 119°) and 3 Co. Through its 4 to 6 O, each Co shares edges with 0 to 1 Cu and 0 to 6 Co, and corners with 0 to 4 Cu and 2 to 12 Co (Co–O–Co 120 to 122°).", "By learned potentials' estimate, a mixture with Cu₅Co₁₉O₃₂ (structure by analogy, space group R3m), which is not calculated here, lies about 3 meV per atom below the lowest calculated mixture of competing phases. That is too little for an estimate to count, so the energy above the hull may be too low. The estimate rests on a structure that a learned potential relaxed, and DFT didn't.", "Another structure of this formula, one from the Materials Project in space group C222, lies 2 meV per atom above the crystal, which counts as a tie, and has nearly the same volume.", "The Cu ions lie on a symmetry axis and, by a rough count from the net moment, may have their d level partly filled. Uniform strains that split it led to no clearly lower state, but no run started from a Jahn–Teller distortion that alternates from ion to ion. So r²SCAN+U could have missed a gap that needs such a distortion, or an order of the orbitals or charges.", "Occupations of the d shells' natural orbitals, out of 1 for each spin, with U = 2.3 eV on Co: Co1, majority 0.99 × 4, 0.98 and minority 0.98 × 2, 0.11 × 3; Co2, majority 0.99 × 5 and minority 0.96 × 2, 0.11 × 3; Co3, majority 0.99 × 3, 0.34 × 2 and minority 0.99 × 3, 0.32 × 2; Co4, majority 0.99 × 2, 0.98, 0.34, 0.33 and minority 0.99 × 3, 0.33, 0.32. Other sites are left out.", "The electrons with a U may settle in several states, and this is the lowest that a search found in this cell.", "It has no gap, as the valence and conduction bands overlap, by at least 0.08 eV.", "The crystal comes out as a metal with its U, which suits insulators: a U favours moments, and an order of charges or orbitals that would open a gap can be missed."]}, "run_times": {"relaxation_and_ground_state": ["The learned potential PET-OMat, first guess at the structure, which DFT may not use (28 atoms): 7 s on 4 vCPUs (AMD EPYC).", "r²SCAN+U single point, 2 runs (28 atoms): 58 s (108 k-points, light settings) and 8.0 min (32 k-points, spin-polarised) on 4 vCPUs (AMD EPYC).", "r²SCAN+U single point, 24 runs (spin-polarised): from 2.3 min (28 atoms, 108 k-points, light settings) to 32 min (56 atoms, 64 k-points, light settings) on 16 vCPUs, summing to 3.7 h.", "r²SCAN+U single point, 23 runs (spin-polarised, light settings): from 4.6 min (28 atoms, 108 k-points) to 88 min (56 atoms, 64 k-points) on 32 vCPUs, summing to 12 h.", "r²SCAN+U search for the lowest filling of the orbitals, 2 runs (28 atoms, 16 k-points, spin-polarised, light settings): 45 s to 55 min each on 4 vCPUs.", "r²SCAN+U search for the lowest filling of the orbitals (28 atoms, 16 k-points, spin-polarised, light settings): 20 min on 16 vCPUs (Intel Xeon).", "r²SCAN+U single point, 15 runs (28 atoms, spin-polarised): from 15 s (25 k-points, light settings) to 18 min (32 k-points) on 4 vCPUs, summing to 64 min.", "r²SCAN+U single point, 25 runs (spin-polarised): from 22 s (28 atoms, 108 k-points, light settings) to 17 min (56 atoms, 64 k-points, light settings) on 16 vCPUs, summing to 2.5 h.", "r²SCAN+U single point (28 atoms, 108 k-points, spin-polarised, light settings): 3.8 min on 32 vCPUs (Intel Xeon).", "r²SCAN+U single point, with its SCF unconverged, 2 runs (28 atoms, 32 k-points, spin-polarised): 6.6 to 6.7 min each on 4 vCPUs (AMD EPYC).", "r²SCAN+U single point, with its SCF unconverged, 19 runs (spin-polarised, light settings): from 7.0 min (28 atoms, 108 k-points) to 58 min (56 atoms, 64 k-points) on 16 vCPUs, summing to 7.4 h.", "r²SCAN+U relaxation, 13 runs (28 atoms, spin-polarised): from 58 s (196 k-points, 6 steps) to 61 min (196 k-points, 24 steps) on 16 vCPUs, summing to 4.7 h.", "r²SCAN+U single point with band energies, 4 runs (28 atoms, 392 k-points, spin-polarised): from 58 s (bands at 26 k-points) to 3.3 min (bands at 98 k-points) on 16 vCPUs (Intel Xeon), summing to 8.5 min.", "Together these used 708 vCPU-hours."]}}